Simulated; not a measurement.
{"material": "amorphous In₃₈Sn₃₁Zn₃₁ oxide", "family": "amorphous oxide semiconductors", "design": {"base": "Zn", "second": "In", "second_percent": 38, "third": "Sn", "third_percent": 31, "fourth": null, "fourth_percent": 0}, "nominal_atomic_percent": {"In": 15.2, "O": 60.0, "Sn": 12.4, "Zn": 12.4}, "method": "One cell of this glass, which learned potentials quenched from the melt and DFT then relaxed. One cell's values scatter about the glass's. Springs kept the hot anions from pairing. So fast a quench leaves more disorder than a real glass has, and the composition may really crystallise or unmix. VASP then calculated the cells in r²SCAN+rVV10 at one k-point, without spin. A cell counts as relaxed if no force is over 0.15 eV/Å. A learned potential proposes how the ions follow a strain or a field, and directions in which it slides are pinned. That can leave one cell's modulus a fifth too high. The moduli are Voigt's averages, an upper bound. Neighbours are counted within 1.32 times the cation's usual distance to its three nearest anions, and their means are over the cations. The mean bond length averages each kind of bond's median. The formation energy is from the elements' crystals and molecules, whose runs had their own cutoff and k-meshes, with no correction. The electrons' responses are plain r²SCAN's. ε∞ is from our DFT code, by perturbation theory on a 3×3×3 mesh, with the cells as VASP had relaxed them. The ions' part of κ is VASP's, with Born charges from a finite field at one k-point. The spectrum is VASP's, of independent electrons on a 3×3×3 mesh, with the empty bands raised by HSE06's shift. Tauc's line is fitted where α is 30,000 to 200,000 per cm, and no gap is given where it ends well below the cells' lowest transitions. The index is at 633 nm, from our DFT code's ε∞, with that spectrum's dispersion.", "check_against_measurements": {"summary": "Against measurements on dense films and bulk glasses of oxides and oxynitrides, this method's mean error, and its root-mean-square error in a change, were: density 1% low and 5% (45 cases); Young's modulus 18% low and 21% (29 cases); index 1% high and 3% (34 cases); dielectric constant κ 3% low and 37% (76 cases); Tauc gap 13% low and 23% (31 cases, and 1 with no value). Over amorphous materials of all sorts, they were 1% high and 2% for 50 bond lengths, and 1% high and 13% for 53 coordination numbers. No formation energy or thermal conductivity was compared. Those cases had ε∞ from VASP's finite field at one k-point, so the index and κ with our DFT code's ε∞ haven't been compared with measurements.", "properties": {"density": {"bar": "met", "least_change_taken_as_resolved": "12%"}, "Young's modulus": {"bar": "missed, with an error in a change of 21% (23% among films), against a bar of 11% and 64% for predicting no change", "least_change_taken_as_resolved": "26%"}, "refractive index": {"bar": "missed, with an error in a change of 4.1% among films, against a bar of 3.5% and 19% for predicting no change", "least_change_taken_as_resolved": "7%"}, "dielectric constant κ": {"bar": "missed, with an error in a change of 37% (45% among films), against a bar of 15% and 90% for predicting no change", "least_change_taken_as_resolved": "57%"}, "mean bond length": {"bar": "missed, with an error in a change of 2.7% among films, against a bar of 2% and 22% for predicting no change", "least_change_taken_as_resolved": "4%"}, "mean coordination number": {"bar": "missed, with an error in a change of 13% (15% among films), against a bar of 10% and 69% for predicting no change", "least_change_taken_as_resolved": "17%"}}}, "atoms_in_the_cell": {"In": 16, "O": 63, "Sn": 13, "Zn": 13}, "density_g_per_cm3": 6.557, "youngs_modulus_gpa": 112.588, "mean_coordination": 5.262, "mean_bond_length_angstrom": 2.086, "formation_energy_ev_per_atom": -1.719, "static_dielectric_constant": 15.756, "refractive_index": 2.173, "bulk_modulus_gpa": 98.635, "shear_modulus_gpa": 42.98, "electronic_dielectric_constant": 4.441, "hse06_gap_between_levels_at_gamma_ev": 2.008, "failures": [], "structure_from_the_learned_potential": {"cubic_cell_side_angstrom": 10.993, "positions_angstrom": {"In": [[9.011, 7.791, 6.48], [9.91, 10.156, 2.447], [6.929, 6.951, 0.777], [0.336, 1.583, 4.63], [2.351, 6.6, 2.681], [10.829, 4.679, 7.758], [0.848, 8.544, 4.598], [7.804, 5.172, 4.439], [9.067, 2.732, 2.255], [9.552, 8.783, 10.13], [0.931, 7.964, 8.098], [6.703, 9.463, 8.389], [5.794, 4.034, 10.435], [7.126, 6.201, 8.365], [1.692, 9.841, 10.695], [7.71, 2.646, 7.617]], "O": [[1.916, 8.721, 6.399], [0.038, 3.3, 3.179], [9.489, 0.99, 3.893], [10.636, 2.967, 0.537], [0.958, 3.085, 8.506], [3.1, 10.404, 1.194], [5.541, 2.524, 6.618], [4.853, 10.66, 3.251], [7.434, 6.414, 6.199], [6.728, 0.625, 5.0], [7.809, 9.952, 10.084], [2.176, 4.328, 10.928], [1.544, 6.339, 4.625], [4.769, 2.537, 3.662], [0.663, 5.744, 1.637], [4.146, 3.16, 9.238], [4.309, 6.218, 6.995], [2.248, 6.394, 8.768], [8.987, 4.051, 8.459], [0.262, 3.418, 5.941], [9.047, 4.796, 1.49], [6.255, 4.342, 8.371], [0.789, 10.542, 3.67], [2.708, 9.248, 8.891], [0.586, 8.015, 10.255], [7.56, 5.594, 10.326], [8.423, 7.842, 8.482], [6.72, 1.099, 8.719], [7.961, 9.825, 3.345], [2.737, 8.606, 3.311], [1.1, 0.688, 9.64], [3.385, 10.857, 5.311], [2.962, 4.495, 2.794], [9.396, 1.322, 9.491], [5.597, 5.087, 4.314], [5.936, 0.414, 0.543], [8.919, 7.707, 0.787], [9.112, 1.002, 6.78], [10.756, 6.61, 6.958], [5.722, 7.696, 9.092], [7.953, 3.431, 5.662], [9.747, 5.86, 4.206], [8.778, 0.843, 1.311], [10.73, 8.183, 2.837], [2.847, 7.279, 0.744], [3.088, 1.222, 8.026], [7.24, 3.396, 3.095], [5.41, 5.528, 1.031], [5.407, 8.286, 4.668], [2.176, 1.73, 3.554], [7.384, 9.464, 6.341], [5.912, 8.552, 1.604], [4.906, 10.15, 7.279], [9.965, 9.262, 5.414], [2.292, 1.897, 0.754], [3.017, 3.943, 6.151], [10.767, 10.217, 0.542], [4.907, 2.957, 0.978], [10.697, 5.477, 9.82], [10.536, 9.593, 8.356], [7.678, 6.638, 2.863], [7.661, 2.956, 10.858], [0.984, 0.658, 6.585]], "Sn": [[2.33, 2.51, 9.808], [7.622, 0.92, 10.566], [9.732, 6.545, 2.268], [5.136, 4.201, 2.499], [10.603, 0.569, 8.099], [6.356, 2.576, 4.81], [9.197, 4.306, 10.515], [1.443, 6.186, 10.643], [2.765, 10.41, 7.192], [1.379, 3.541, 1.652], [2.789, 10.735, 3.299], [8.559, 10.749, 5.249], [5.321, 10.166, 5.261]], "Zn": [[4.037, 8.664, 1.53], [3.137, 3.142, 4.438], [2.726, 5.929, 6.026], [1.899, 2.529, 6.887], [10.626, 1.109, 0.049], [3.917, 7.389, 8.645], [4.953, 1.454, 8.165], [4.235, 1.178, 1.036], [5.506, 6.64, 5.584], [0.239, 4.785, 4.619], [4.566, 4.151, 7.397], [6.484, 10.469, 2.089], [6.83, 8.216, 3.42]]}}, "structure_relaxed_by_dft": {"cubic_cell_side_angstrom": 10.988, "positions_angstrom": {"In": [[9.008, 7.786, 6.469], [9.896, 10.137, 2.44], [6.923, 6.956, 0.766], [0.336, 1.581, 4.627], [2.355, 6.593, 2.678], [10.833, 4.666, 7.752], [0.854, 8.537, 4.589], [7.798, 5.17, 4.44], [9.065, 2.727, 2.27], [9.549, 8.773, 10.124], [0.924, 7.961, 8.092], [6.701, 9.473, 8.383], [5.784, 4.032, 10.426], [7.115, 6.204, 8.362], [1.694, 9.83, 10.698], [7.701, 2.652, 7.613]], "O": [[1.919, 8.708, 6.394], [0.042, 3.302, 3.183], [9.48, 0.997, 3.887], [10.63, 2.961, 0.539], [0.949, 3.06, 8.496], [3.099, 10.394, 1.192], [5.519, 2.525, 6.607], [4.859, 10.67, 3.245], [7.432, 6.409, 6.195], [6.732, 0.632, 5.007], [7.817, 9.947, 10.074], [2.163, 4.317, 10.916], [1.554, 6.342, 4.625], [4.753, 2.546, 3.665], [0.664, 5.74, 1.64], [4.139, 3.161, 9.228], [4.307, 6.229, 7.008], [2.241, 6.378, 8.75], [8.988, 4.045, 8.45], [0.257, 3.409, 5.938], [9.042, 4.784, 1.49], [6.256, 4.34, 8.363], [0.787, 10.537, 3.661], [2.712, 9.237, 8.889], [0.586, 8.006, 10.25], [7.564, 5.598, 10.318], [8.427, 7.835, 8.473], [6.72, 1.086, 8.699], [7.956, 9.821, 3.348], [2.748, 8.602, 3.306], [1.104, 0.677, 9.645], [3.377, 10.849, 5.304], [2.961, 4.494, 2.783], [9.394, 1.326, 9.492], [5.584, 5.1, 4.306], [5.929, 0.398, 0.519], [8.92, 7.706, 0.791], [9.11, 1.003, 6.776], [10.753, 6.601, 6.954], [5.728, 7.705, 9.106], [7.944, 3.431, 5.661], [9.743, 5.858, 4.21], [8.759, 0.842, 1.311], [10.725, 8.175, 2.836], [2.852, 7.271, 0.737], [3.085, 1.212, 8.027], [7.231, 3.392, 3.09], [5.407, 5.527, 1.028], [5.405, 8.292, 4.681], [2.174, 1.739, 3.545], [7.391, 9.461, 6.342], [5.916, 8.544, 1.62], [4.906, 10.144, 7.272], [9.968, 9.255, 5.404], [2.285, 1.888, 0.762], [2.997, 3.959, 6.158], [10.763, 10.203, 0.547], [4.909, 2.952, 0.976], [10.696, 5.464, 9.815], [10.531, 9.599, 8.348], [7.671, 6.624, 2.859], [7.644, 2.953, 10.828], [0.986, 0.656, 6.576]], "Sn": [[2.325, 2.501, 9.805], [7.618, 0.919, 10.552], [9.726, 6.535, 2.268], [5.131, 4.199, 2.494], [10.604, 0.587, 8.098], [6.346, 2.574, 4.805], [9.187, 4.298, 10.505], [1.442, 6.18, 10.638], [2.77, 10.397, 7.186], [1.379, 3.533, 1.656], [2.79, 10.738, 3.292], [8.562, 10.744, 5.248], [5.32, 10.175, 5.253]], "Zn": [[4.043, 8.653, 1.537], [3.122, 3.169, 4.439], [2.691, 5.946, 6.075], [1.913, 2.516, 6.877], [10.619, 1.1, 0.065], [3.915, 7.406, 8.65], [4.95, 1.45, 8.154], [4.239, 1.17, 1.024], [5.497, 6.642, 5.589], [0.252, 4.79, 4.619], [4.562, 4.162, 7.389], [6.487, 10.462, 2.077], [6.833, 8.203, 3.436]]}}, "run_times": ["r²SCAN response to a field in our DFT code, 4 runs (105 atoms): 31 to 35 s each on one H100."]}